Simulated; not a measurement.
{"formula": "K2CaH3F", "space_group": "Immm", "property": "relaxed structure and formation energy", "method": {"name": "r²SCAN", "program": "dft", "known_error": "On compounds other than oxides and halides in our tests, it missed measured formation enthalpies by 0.06 eV per atom and volumes by 1.6% on average. Its competing phases and elements may have used any of our builds. Put on one zero, their energies agreed within 0.13 meV per atom in nine of ten, but about one magnetic run in fifty ended in another state."}, "notes": ["A learned potential took the relaxation's first steps, and DFT finished it. No distortion of lower symmetry was looked for, except any that an order of spins or orbitals brings, so the crystal may be unstable against one.", "The hull is built from a list of measured and predicted phases of these elements, in the same method. Most of those were relaxed by a learned potential and then loosely by DFT, which in a few left the potential's cell as it was.", "The formation energy leaves out zero-point energy, which matters with so much hydrogen.", "A label such as H1 counts that element's sites, in the structure's order.", "The formation energy is relative to bcc K, fcc Ca, H₂ molecules and F₂ molecules.", "Our list of phases has no other structure of this formula, so none was compared.", "The gap in r²SCAN is typically 20 to 30% too narrow, by our tests."], "values": {"formation_energy_eV_per_atom": -1.195, "energy_above_hull_meV_per_atom": 26, "cohesive_energy_eV_per_atom": 2.86, "band_gap_eV": 3.76, "gap_is_direct": false, "least_direct_gap_eV": 3.84, "density_g_per_cm3": 1.72, "volume_Å3_per_atom": 19.34, "magnetic_order": "none", "dimensions_of_bonding": 3, "is_polar": false, "nearest_neighbours_Å": {"Ca–H": 2.19, "Ca–F": 2.21, "K–H": 2.67}, "neighbours": {"K": "7 H (1 at 2.67, 2 at 3.01 and 4 at 3.12 Å) and 2 F at 3.00 Å (F–K–F 94°)", "Ca": "4 H (2 at 2.19 and 2 at 2.28 Å) and 2 F at 2.21 Å (F–Ca–F 180°) [CaH₄F₂ octahedron]", "H1": "2 Ca at 2.19 Å (180° apart) and 4 K at 3.01 Å", "H2": "1 Ca at 2.28 Å and 5 K (1 at 2.67 and 4 at 3.12 Å)", "F": "2 Ca at 2.21 Å (180° apart) and 4 K at 3.00 Å"}, "shortest_distances_of_other_pairs_Å": {"K–Ca": 3.72}, "lowest_mixture_of_other_formulas": [{"formula": "KH", "space_group": "Fm-3m", "share_of_atoms": 0.571, "formation_energy_eV_per_atom": -0.292, "structure_is_from": "the Materials Project"}, {"formula": "CaF2", "space_group": "Fm-3m", "share_of_atoms": 0.214, "formation_energy_eV_per_atom": -4.245, "structure_is_from": "the Materials Project"}, {"formula": "CaH2", "space_group": "Pnma", "share_of_atoms": 0.214, "formation_energy_eV_per_atom": -0.673, "structure_is_from": "the Materials Project"}], "energy_above_that_mixture_meV_per_atom": 26}, "structure": {"cell": {"a": 4.378, "b": 4.415, "c": 14.007}, "sites": [["K", "4i", 0, 0, 0.3538], ["Ca", "2a", 0, 0, 0], ["H", "2b", 0, 0.5, 0.5], ["H", "4i", 0, 0, 0.1631], ["F", "2d", 0.5, 0, 0.5]], "relaxed_in": "r²SCAN", "before_relaxation": {"source": "a calculated one from the Alexandria database", "space_group": "Immm", "cell": {"a": 4.416, "b": 4.46, "c": 14.084}, "sites": [["K", "4i", 0, 0, 0.3521], ["Ca", "2a", 0, 0, 0], ["H", "2b", 0, 0.5, 0.5], ["H", "4i", 0, 0, 0.163], ["F", "2d", 0.5, 0, 0.5]]}}, "notes_on_the_results": {"notes": ["Through its 4 H and 2 F, Ca shares corners with 4 Ca (Ca–H/F–Ca 180°). That count leaves out K.", "No moments survive from a start with parallel spins.", "The band gap is indirect, from a point near k = (0.37, 0, 0) to the zone-boundary point k = (0.5, 0, 0.5). At their nearest, the two edges' k-points lie 0.29 Å⁻¹ apart. The least direct gap lies at the zone-boundary point k = (0.5, 0, 0.5). Here k is in the reciprocal axes of the conventional cell."]}, "run_times": {"relaxation_and_ground_state": ["The learned potential PET-MAD, first guess at the structure, which DFT may not use (7 atoms): 9 s on 4 vCPUs (AMD EPYC).", "r²SCAN single point, 2 runs (7 atoms): 6 s (64 k-points, spin-polarised) and 12 s (288 k-points) on 4 vCPUs (Intel Xeon).", "r²SCAN relaxation (7 atoms, 64 k-points, 5 steps): 12 s on 4 vCPUs (Intel Xeon).", "r²SCAN single point with band energies, 3 runs (7 atoms, 64 k-points): from 6 s (bands at 20 k-points) to 16 s (bands at 94 k-points) on 4 vCPUs (Intel Xeon), summing to 33 s.", "Together these used 4.8 vCPU-minutes."]}}